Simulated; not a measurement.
{"formula": "Al2GeSe", "space_group": "I-42d", "property": "point defect", "of": {"defect": "N on Ge's site"}, "method": {"name": "HSE06 supercell at one k-point, with the atoms held where r²SCAN left them after a search in PBEsol, and corrected for its size", "program": "VASP 6.6.1, with our DFT code for the band gap and the permittivities, and pydefect 0.10.1 for the correction", "known_error": "Twenty donors' levels were 0.13 eV from measured ones on average, but the eight deeper than 0.1 eV were 0.3 off and the worst 1.2."}, "notes": ["Charges from +1 to −1 were calculated, in a supercell of 48 atoms whose images lie 10.7 Å apart. There, at one mean-value k-point, away from Γ, VASP relaxed ten defect structures with PBEsol, and then, with r²SCAN, the best at each charge that the defect held. A relaxation stops, often at its first step in the second functional, once it is predicted to gain under 4 meV more in the first or 8 meV in the second, and that gain is counted. One that runs out of steps may have up to 50 meV left. The size correction (after Kumagai and Oba) uses a static permittivity of 12.1 to 12.4 by axis.", "Only the nearest neighbours are listed, so longer bonds may be left out.", "The remaining notes are on the crystal's structure and ground state.", "The gap in r²SCAN is typically 20 to 30% too narrow, by our tests."], "structure": {"cell": {"a": 5.723, "c": 11.576}, "sites": [["Al", "8d", 0.2317, 0.25, 0.125], ["Ge", "4a", 0, 0, 0], ["Se", "4b", 0, 0, 0.5]], "relaxed_in": "r²SCAN", "starting_structure": "a calculated one from the Alexandria database"}, "values": {"host_band_gap_eV": 1.81, "stable_charges": [1, -1], "transition_levels": [{"charges": "+1/-1", "above_valence_band_eV": 1.23, "below_conduction_band_eV": 0.58}]}, "ground_state": {"method": "r²SCAN", "program": "our DFT code", "energy_above_hull_meV_per_atom": 13, "magnetic_order": "none"}, "notes_on_the_results": {"notes": ["VASP then ran HSE06 on three of the defect's structures and on the perfect cell, with the atoms held. Those are the states that were stable in r²SCAN or might become so, and the hybrid hasn't tested any other charge. The valence-band top is the perfect cell's highest level, moved by r²SCAN's step from its k-point to the true top, and the gap of 1.8 eV is HSE06's by our DFT code.", "As the Fermi level rises through the gap, the defect's charge goes from +1 to −1. (+1/−1) lies 1.23 eV above the valence-band top and 0.58 eV below the conduction-band bottom. It takes more than one electron at once (negative U), and there the charge 0 lies 0.29 eV higher.", "Counting from the valence-band top, the study from r²SCAN's energies, in the same gap, has (+1/−1) at 1.20 eV.", "At a charge of +1, it has 4 Al at 2.02 Å, where Ge had 4 Al at 2.43 Å. At a charge of −1, it has 3 Al at 1.82 to 1.87 Å, where Ge had 4 Al at 2.43 Å (of which 1 Al is now 3.15 Å away), and lies 0.7 Å off the site, and one Al atom has moved 1.3 Å towards the defect's site."]}, "run_times": {"this_property": ["Our DFT code, r²SCAN single point (8 atoms, 75 k-points): 6 s on 4 vCPUs (AMD EPYC).", "Our DFT code, HSE06 single point with band energies (8 atoms, 75 k-points, bands at 6 k-points): 67 s on 16 vCPUs (AMD EPYC).", "Our DFT code, r²SCAN single point with band energies (8 atoms, 5×5×5 k-mesh, bands at 4 k-points): 7 s on 4 vCPUs (AMD EPYC).", "Our DFT code, r²SCAN DFPT Γ-point phonons, permittivity and Born charges with their ground state (8 atoms, 75 k-points, further k-points of its own for the field's response): 32 s on 16 vCPUs (AMD EPYC).", "pydefect, finite-size charge corrections, 11 runs: 2 s each on 4 vCPUs, summing to 22 s.", "Its runs, timed or not, include those on the perfect crystal, and the semilocal search for the defect's structures."]}}